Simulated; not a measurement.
{"formula": "RbTbSeS", "space_group": "R3m", "property": "refractive index and optical absorption", "method": {"name": "r²SCAN+rVV10 by independent particles, moved to HSE06's gap, without excitons, local fields, phonons or spin–orbit coupling", "program": "our DFT code", "known_error": "We have no test with 4f electrons held in the core, and in our tests on 54 other crystals with direct gaps over 1.2 eV, it missed the refractive index measured below the gap by 3% on average."}, "notes": ["The 4f electrons of Tb are held in the core, so every transition from or to them is missing, and the real crystal can absorb light below these onsets.", "The onsets share the error of HSE06's gap. In our tests on six semiconductors with 4f electrons in the core, HSE06's gap was narrower than the measured one, mostly an edge of absorption, by 0.35 eV on average and by up to 0.6.", "Coordinates of k are in the reciprocal axes of the conventional cell.", "The remaining notes are on the crystal's structure and ground state.", "Tb is calculated as trivalent, with its 4f electrons held in the core, so their moment and levels are left out. Its PAW file is pslibrary's, regenerated with an added f projector that was set by agreement with VASP.", "The gap in r²SCAN+rVV10 is usually too narrow, but the 4f levels that are left out, above all Pr's and Tb's, can really lie inside a wide gap, and make the real one narrower still."], "values": {"refractive_index_at_long_wavelengths": 2.22, "electronic_permittivity": 4.91, "refractive_index_at_589_nm": 2.34, "refractive_index_at_589_nm_by_polarisation": {"across c": 2.38, "along c": 2.25}, "birefringence_at_long_wavelengths": 0.099, "birefringence_at_589_nm": 0.134, "abbe_number": 13, "onset_of_direct_absorption_at_1_per_μm_eV": 3.57, "onset_above_band_gap_eV": 0.75, "onset_of_direct_absorption_at_10_per_μm_eV": 3.69, "direct_absorption_at_589_nm_per_μm": 0, "efficiency_of_an_ideal_solar_cell_0.5_μm_thick_by_direct_absorption_percent": 0.7}, "structure": {"cell": {"a": 4.129, "c": 23.288}, "sites": [["Rb", "3a", 0, 0, 0], ["Tb", "3a", 0, 0, 0.4947], ["Se", "3a", 0, 0, 0.2305], ["S", "3a", 0, 0, 0.7662]], "relaxed_in": "r²SCAN+rVV10", "starting_structure": "a calculated one from the Open Quantum Materials Database"}, "ground_state": {"method": "r²SCAN+rVV10", "program": "our DFT code", "energy_above_hull_meV_per_atom": 5, "magnetic_order_without_4f_moments": "none"}, "notes_on_the_results": {"notes": ["Every transition is moved up by 0.59 eV, which makes the least direct gap 3.57 eV, as in HSE06. The band gap in HSE06 is 2.82 eV, and without phonons nothing is absorbed between the two.", "The transition across r²SCAN+rVV10's least direct gap, at the zone-boundary point k = (0, 0.5, 1), is allowed: its Kane energy 2|p|²/m is 1.94 eV, as a mean over polarisations (2.9 across c and 0.00 along c). Another strong transition lies only 0.13 eV higher, and isn't counted.", "Some polarisation reaches 1 per μm at 3.57 eV, and at 3.66 eV all of them do, a spread of 0.09 eV. By axis, it is first reached at 3.57 eV across c and 3.66 eV along c.", "Up to 11 eV, the mean ε₂, smoothed by 0.1 eV, has peaks of 7.3 at 4.2 eV, 7.5 at 6.9 eV and 7.6 at 7.8 eV.", "Sunlight (AM1.5G) offers 2.9 mA/cm² above the band gap of 2.82 eV, of which a film 500 nm thick on a mirror, with no reflection at its front, absorbs 0.3 by direct transitions. With only the radiative loss of a perfect absorber with that gap, a film's efficiency would be 0.7%. With so indirect a gap a real film also absorbs with a phonon's help, as silicon does, and could be far more efficient."]}, "run_times": {"this_property": ["Our DFT code, HSE06 single point with band energies (4 atoms, 100 k-points, bands at 2 k-points): 21 s on 16 vCPUs (Intel Xeon).", "Our DFT code, r²SCAN+rVV10 single point with independent-particle optics (4 atoms, 196 k-points, 48 bands, k·p interpolation between the k-points): 12 s on 4 vCPUs (AMD EPYC).", "Our DFT code, r²SCAN+rVV10 single point with independent-particle optics (4 atoms, 196 k-points, 1 k-point for the optics, 15 empty bands): 9 s on 4 vCPUs (AMD EPYC).", "Together these used 7.0 vCPU-minutes."]}}